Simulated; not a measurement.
{"formula": "TiWN2", "space_group": "P4/mmm", "property": "electron–phonon coupling and superconductivity", "method": {"name": "An attempt at harmonic phonons and their coupling to the electrons by linear response in r²SCAN, without spin–orbit coupling", "program": "dft", "known_error": "In our tests, several metals that have been made had an imaginary phonon in PBEsol, and of the 48 that didn't, three had one in r²SCAN."}, "structure": {"cell": {"a": 3.027, "c": 4.275}, "sites": [["Ti", "1a", 0, 0, 0], ["W", "1d", 0.5, 0.5, 0.5], ["N", "1b", 0, 0, 0.5], ["N", "1c", 0.5, 0.5, 0]], "relaxed_in": "r²SCAN", "starting_structure": "an ordered model of a disordered alloy, made by putting other elements into a structure from the Materials Project or the Crystallography Open Database and relaxing it with the learned potential PET-OMat"}, "values": {"electron_phonon_coupling_lambda": null, "superconducting_temperature_K": null}, "ground_state": {"method": "r²SCAN", "program": "dft", "energy_above_hull_meV_per_atom": 317, "magnetic_order": "none"}, "notes_on_the_results": {"notes": ["No value is given. In r²SCAN it has an imaginary harmonic phonon, of 34.6i meV at Γ. The crystal may distort, or be held by its atoms' own motion, or the functional may be wrong. In that phonon, N has 56% of the atoms' mean square displacement and Ti 41%. That displacement is 100% along c. Of the mean square motion between N and its nearest neighbours (Ti and W), 1% is along the bonds and the rest across them. The run stops at the first phonon past about 2.5i meV, so any that it hadn't reached may be more strongly imaginary. Spin–orbit coupling is left out, which may matter with W."]}, "run_times": {"this_property": ["r²SCAN single point (4 atoms, 216 k-points): 4 s on 4 vCPUs (AMD EPYC).", "r²SCAN relaxation (4 atoms, 864 k-points, 4 steps): 10 s on 4 vCPUs (AMD EPYC).", "r²SCAN relaxation (4 atoms, 5,324 k-points, 5 steps): 10 s on 16 vCPUs (AMD EPYC).", "r²SCAN DFPT electron–phonon coupling with its ground state, Boltzmann resistivity and Eliashberg equations, stopped early after an imaginary phonon (4 atoms, 864 k-points, 32-point q-mesh): 92 s on 16 vCPUs (AMD EPYC).", "Together these used 28 vCPU-minutes."]}}